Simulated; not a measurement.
{"formula": "Sc4Pd7Ge6", "space_group": "Im-3m", "property": "optical response and colour of a metal", "method": {"name": "r²SCAN", "program": "dft", "known_error": "In our tests on 21 metals, its reflectance near 633 nm missed the measured one by 4 percentage points in the median, but by 19 to 28 in copper, TiN and AuAl₂, and in an earlier test by 38 in VN."}, "notes": ["The spectrum is that of independent particles, without local fields or spin–orbit coupling. The free electrons' damping isn't calculated, but taken as 0.1 eV. The transitions between bands are smeared by 0.1 eV, and their lifetimes, which would smooth peaks and dips, are left out.", "A reflectance is a flat surface's at normal incidence, and the colour is that of its mirror reflection in daylight. They and ε are means over polarisations. The film is free-standing and has that mean ε, and the sunlight is AM1.5G. The sphere is far smaller than the wavelength, and a value for a range is a mean over photon energy. The dip is the lowest clear local minimum from 390 to 750 nm, and its place is only rough.", "The lowest plasmon is taken as the first energy at which ε₁ rises through zero with an ε₂ under 2, or under 5 if that zero is sharp. The strongest peak of energy loss can lie far higher. Over 8 eV ε₁ often grazes zero, so the plasmon can be many eV wide, and another zero could have counted. Its energy hasn't been tested against measurement."], "values": {"unscreened_plasma_energy_of_free_electrons_eV": 2.65, "lowest_plasmon_eV": 15.97, "interband_onset_eV": null, "reflectance_percent": {"450 nm": 42, "550 nm": 49, "633 nm": 57, "650 nm": 59}, "permittivity_at_633_nm": {"ε1": -4.9, "ε2": 16}, "dip_in_reflectance": {"wavelength_nm": 460, "reflectance_percent": 42}, "interband_ε2": {"0.5 eV": 81, "0.75 eV": 58, "1 eV": 31, "1.25 eV": 28, "1.5 eV": 31, "2 eV": 15, "3 eV": 13, "5 eV": 8.0}, "plasmonic_quality_−ε1/ε2_at_633_nm": 0.31, "colour_CIELAB": {"L*": 76, "a*": 4, "b*": 8, "C*": 9}, "sunlight_absorbed_by_an_opaque_piece_percent": 42, "daylight_through_a_10_nm_film_percent": 32, "absorption_of_a_small_sphere_in_water_um2_per_um3": {"400 to 700 nm": 18, "700 to 1350 nm": 5.0}, "mean_interband_ε2_from_800_to_2500_nm": 42}, "structure": {"cell": {"a": 8.265}, "sites": [["Sc", "8c", 0.25, 0.25, 0.25], ["Pd", "2a", 0, 0, 0], ["Pd", "12d", 0.25, 0, 0.5], ["Ge", "12e", 0.3141, 0, 0]], "relaxed_in": "r²SCAN", "starting_structure": "a calculated one from the Alexandria database"}, "ground_state": {"method": "r²SCAN", "program": "dft", "energy_above_hull_meV_per_atom": 21, "magnetic_order": "none"}, "notes_on_the_results": {"notes": ["The mean ε₁ first rises through zero at 1.23 eV, but with an ε₂ of 28 that is too damped to count as a plasmon. The lowest zero that is sharp, or has little loss, is the plasmon at 15.97 eV.", "The mean ε₂ of the transitions between bands is already over 1 at 0.3 eV, the lowest energy that is looked at, so no onset is given. A clear window, in which it stays under 1 just above the plasmon, is looked for only where the plasmon lies under 5 eV.", "The absorption of a small sphere of it in water has no strong, clear peak between 0.5 and 5 eV, but rises to 67 μm² per μm³ by 5 eV. The sphere's plasmon needs ε₁ near −3.5 and a small ε₂."]}, "run_times": {"this_property": ["r²SCAN single point with independent-particle optics (17 atoms, 6×6×6 k-mesh, 267 bands, k·p interpolation between the k-points): 1.9 min on 4 vCPUs (AMD EPYC)."]}}